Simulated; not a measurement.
{"material": "Pt₂Si on InAlAs₂(001)", "family": "semiconductors under one contact", "design": {"semiconductor": "InAlAs2", "face": "(001)", "contact": "Pt2Si"}, "name": "Pt₂Si on InAlAs₂(001)", "semiconductor": "InAlAs2", "semiconductor_face": "(001)", "contact": "Pt2Si", "contact_structure": "ThH₂ type", "contact_space_group": "I4/mmm", "spin": "none, so any magnetic order is left out", "terminating_element": null, "segregated_element": null, "method": "Periodic cells of alternating semiconductor and contact, each with two interfaces and its own orientation of the contact, which takes the strain. The learned potential PET-MAD chose each cell's endings and arrangement. Our DFT code then relaxed all but the semiconductor's middle in r²SCAN (PAW, 480 eV). A barrier joins r²SCAN's Fermi level to the bulk's HSE06 band edges through the electrostatic potential in that middle, with spin–orbit coupling in the valence edge. It and the interface energy are means of the cell's two interfaces. The interface energy is against the bulk semiconductor and the strained contact, whose strain energy is the learned potential's, at the chemical potentials given, which are in the middle of any range that is left free, and against the pure element for any added atoms. That with no reservoir has each cell at the potentials that favour it least, of those that the two crystals allow with the difference between the two mixed elements held as given. A relaxation has settled once its forces are under 0.12 eV/Å and the next step promises under 0.03 eV, or once they are under 0.35 eV/Å and two steps have gained under 0.03 eV.", "check_against_measurements": {"summary": "The calculated electron barriers were compared with 84 published values, for cleanly laid metals and a few silicides on 16 semiconductors, and their difference between two semiconductors under one contact was 0.42 eV off (root mean square), or 0.38 eV without two partly finished cases. Diamond, SiC, GaN and ZnO were then set aside, as their barriers had been 0.6 to 1.2 eV off in separate checks of changing the contact, and on the other eleven it was 0.30 eV off, against 0.58 eV for predicting none, with barriers that were 0.16 eV too low on average, and nearly 0.4 eV on ZnS, ZnTe and CdTe. The difference between two contacts on one III–V crystal was worse than predicting none, and so was that between two nitrides or other such compounds on Si or Ge. On Ge, counting a later comparison, six of the seven contacts that were calculated under 0.35 eV measure 0.49 to 0.60. The ordered alloys, InAs, GaSb, AlSb, AlP, BP, BAs, BeTe, CdSe, the polar faces of CdS, compound contacts on any of these but Si and Ge, hole barriers, interface energies and the effect of changing the face are unchecked.", "properties": {"electron barrier": {"bar": "missed, with an error in a change of 0.42 eV, against a bar of 0.40 and 1.50 for predicting no change, once two partly finished cases are counted", "least_change_taken_as_resolved": "0.45 eV"}}, "failed": {"a barrier's change between two contacts on one III–V crystal": "an error in a change of 0.22 eV, against a bar of 0.40 and 0.17 for predicting no change", "a barrier's change between two nitrides or other such compounds on Si or Ge": "an error in a change of 0.36 eV, against a bar of 0.40 and 0.26 for predicting no change"}}, "notes": ["arsenic's chemical potential is against its layers as r²SCAN relaxed them, which lie much further apart than in grey arsenic", "every interface is clean and at 0 K; the search lets the outer 3 to 4 Å of each crystal mix, which for a reactive metal can take up most or all of the contact, as that may be only 11 Å thick", "the search is short and can miss the lowest arrangement, and the barriers have no image lowering or band bending", "the k-mesh is shifted to leave out the zone's centre, so states at a band's very edge aren't sampled; a negative barrier means that the Fermi level lies in the band, and its size is rough", "VASP supplied the band edges' small steps from the k-mesh to the true extrema, and the spin–orbit shift", "the two mixed elements' chemical potentials differ as the energies of formation of InAs and AlAs do, or as nearly as the contact allows", "InAlAs₂ is an ordered crystal, which stands for the alloy with equal parts"], "caution": "Some of these results are doubtful; see the notes after them.", "electron_barrier_eV": 0.78, "hole_barrier_eV": 0.58, "hse06_band_gap_eV": 1.36, "interface_energy_J_per_m2": 0.68, "interface_energy_with_no_reservoir_J_per_m2": 1.45, "values_are": "means over the cells", "cells_without_a_result": 0, "barrier_standard_error_eV": 0.07, "barrier_standard_error_is": "from these cells' scatter", "chemical_potentials_against_the_elements_eV": {"In": -0.37, "Al": -0.85, "As": -0.37, "Pt": -0.58, "Si": -1.16}, "cells": [{"contact_face": "(110)", "contact_strains_percent": [5.4, -1.4], "area_angstrom2": 69.1, "formula": "Al20As32In16Pt40Si16", "electron_barrier_eV": 0.65, "hole_barrier_eV": 0.71, "interface_energy_J_per_m2": 0.57, "k_mesh": [4, 4, 1], "largest_force_eV_per_angstrom": 0.022, "relaxation_settled": true, "thickest_mixed_layer_angstrom": 0.0, "contact_atoms": 56, "contact_atoms_over_3.6_angstrom_from_the_semiconductors": 40, "structure_from_the_learned_potential": {"lattice_angstrom": [[8.311, 0.0, 0.0], [0.0, 8.311, 0.0], [-2.09, -2.108, 37.899]], "species": ["Pt", "Pt", "Pt", "Pt", "Pt", "Pt", "Pt", "Pt", "Si", "Si", "Si", "Si", "Pt", "Pt", "Pt", "Pt", "Pt", "Pt", "Pt", "Pt", "Al", "Al", "Al", "Al", "As", "As", "As", "As", "In", "In", "In", "In", "As", "As", "As", "As", "Al", "Al", "Al", "Al", "As", "As", "As", "As", "In", "In", "In", "In", "As", "As", "As", "As", "Al", "Al", "Al", "Al", "As", "As", "As", "As", "In", "In", "In", "In", "As", "As", "As", "As", "Al", "Al", "Al", "Al", "As", "As", "As", "As", "In", "In", "In", "In", "As", "As", "As", "As", "Al", "Al", "Al", "Al", "Pt", "Pt", "Pt", "Pt", "Pt", "Pt", "Pt", "Pt", "Si", "Si", "Si", "Si", "Pt", "Pt", "Pt", "Pt", "Pt", "Pt", "Pt", "Pt", "Si", "Si", "Si", "Si", "Pt", "Pt", "Pt", "Pt", "Pt", "Pt", "Pt", "Pt", "Si", "Si", "Si", "Si"], "cartesian_positions_angstrom": [[4.16, 2.083, -17.532], [8.315, 2.083, -17.532], [8.315, 6.239, -17.532], [4.16, 6.239, -17.532], [6.238, 0.007, -17.502], [6.238, 4.163, -17.502], [2.082, 4.163, -17.502], [2.082, 0.007, -17.502], [6.238, 2.088, -16.057], [2.083, 2.088, -16.056], [6.238, 6.243, -16.057], [2.083, 6.243, -16.056], [4.16, 2.09, -14.725], [8.316, 2.09, -14.725], [4.16, 6.246, -14.725], [8.316, 6.246, -14.725], [6.236, 4.163, -14.704], [6.236, 0.008, -14.705], [2.08, 4.163, -14.704], [2.08, 0.008, -14.704], [8.315, 4.17, -13.26], [4.16, 4.17, -13.259], [4.16, 0.014, -13.26], [8.315, 0.014, -13.26], [2.082, 8.32, -11.833], [2.082, 4.164, -11.833], [6.238, 8.32, -11.833], [6.238, 4.164, -11.833], [2.081, 6.242, -10.209], [2.081, 2.087, -10.209], [6.237, 6.242, -10.209], [6.237, 2.087, -10.209], [4.159, 2.085, -8.609], [4.16, 6.241, -8.609], [8.315, 6.241, -8.609], [8.315, 2.085, -8.609], [0.003, 0.007, -7.25], [0.003, 4.163, -7.25], [4.159, 8.318, -7.25], [4.159, 4.163, -7.25], [6.236, 0.001, -5.909], [6.236, 4.156, -5.909], [2.081, 0.001, -5.908], [2.081, 4.156, -5.909], [6.233, 6.233, -4.298], [6.233, 2.078, -4.298], [2.078, 6.233, -4.298], [2.078, 2.078, -4.298], [0.0, 6.233, -2.695], [0.0, 2.078, -2.695], [4.156, 6.233, -2.695], [4.156, 2.078, -2.695], [0.0, 0.0, -1.348], [0.0, 4.156, -1.348], [4.156, 8.311, -1.348], [4.156, 4.156, -1.348], [6.233, 0.0, 0.0], [6.233, 4.156, 0.0], [2.078, 0.0, 0.0], [2.078, 4.156, 0.0], [6.233, 6.233, 1.603], [6.233, 2.078, 1.603], [2.078, 6.233, 1.603], [2.078, 2.078, 1.603], [0.0, 6.233, 3.206], [0.0, 2.078, 3.206], [4.156, 6.233, 3.206], [4.156, 2.078, 3.206], [0.0, 0.0, 4.554], [0.0, 4.156, 4.554], [4.156, 8.311, 4.554], [4.156, 4.156, 4.554], [6.233, -0.006, 5.913], [6.233, 4.15, 5.913], [2.077, -0.006, 5.913], [2.077, 4.15, 5.913], [2.075, 2.072, 7.51], [6.23, 2.072, 7.511], [2.075, 6.228, 7.512], [6.23, 6.228, 7.512], [8.308, 2.057, 9.137], [4.152, 2.057, 9.137], [8.308, 6.212, 9.138], [4.152, 6.212, 9.138], [-0.006, 4.134, 10.569], [-0.006, 8.291, 10.569], [4.149, 4.134, 10.569], [4.149, 8.291, 10.569], [8.305, 6.212, 12.014], [4.15, 6.212, 12.014], [4.15, 2.056, 12.015], [8.305, 2.056, 12.015], [6.227, 8.288, 12.036], [6.227, 4.132, 12.036], [2.071, 8.288, 12.036], [2.071, 4.132, 12.036], [6.228, 6.21, 13.365], [2.072, 6.21, 13.365], [6.228, 2.055, 13.366], [2.072, 2.055, 13.366], [8.305, 6.208, 14.812], [4.149, 6.208, 14.812], [4.149, 2.052, 14.813], [8.305, 2.052, 14.814], [2.07, 8.284, 14.84], [6.225, 4.129, 14.84], [2.07, 4.129, 14.84], [6.225, 8.284, 14.84], [4.148, 8.287, 16.204], [4.148, 4.132, 16.204], [8.304, 8.287, 16.204], [8.304, 4.132, 16.204], [4.147, 2.052, 17.604], [4.147, 6.207, 17.604], [8.303, 2.052, 17.605], [8.303, 6.207, 17.604], [6.226, 8.286, 17.603], [6.226, 4.13, 17.603], [2.07, 8.286, 17.603], [2.07, 4.13, 17.603], [2.07, 2.054, 19.003], [2.07, 6.209, 19.003], [6.226, 2.054, 19.003], [6.226, 6.209, 19.003]]}, "structure_relaxed_in_r2scan": {"lattice_angstrom": [[8.311, 0.0, 0.0], [0.0, 8.311, 0.0], [-2.089, -2.108, 37.87]], "species": ["Pt", "Pt", "Pt", "Pt", "Pt", "Pt", "Pt", "Pt", "Si", "Si", "Si", "Si", "Pt", "Pt", "Pt", "Pt", "Pt", "Pt", "Pt", "Pt", "Al", "Al", "Al", "Al", "As", "As", "As", "As", "In", "In", "In", "In", "As", "As", "As", "As", "Al", "Al", "Al", "Al", "As", "As", "As", "As", "In", "In", "In", "In", "As", "As", "As", "As", "Al", "Al", "Al", "Al", "As", "As", "As", "As", "In", "In", "In", "In", "As", "As", "As", "As", "Al", "Al", "Al", "Al", "As", "As", "As", "As", "In", "In", "In", "In", "As", "As", "As", "As", "Al", "Al", "Al", "Al", "Pt", "Pt", "Pt", "Pt", "Pt", "Pt", "Pt", "Pt", "Si", "Si", "Si", "Si", "Pt", "Pt", "Pt", "Pt", "Pt", "Pt", "Pt", "Pt", "Si", "Si", "Si", "Si", "Pt", "Pt", "Pt", "Pt", "Pt", "Pt", "Pt", "Pt", "Si", "Si", "Si", "Si"], "cartesian_positions_angstrom": [[4.162, 2.085, -17.529], [8.317, 2.085, -17.529], [8.317, 6.241, -17.529], [4.162, 6.241, -17.529], [6.24, 0.007, -17.487], [6.24, 4.163, -17.487], [2.084, 4.163, -17.487], [2.084, 0.007, -17.487], [6.239, 2.086, -16.078], [2.084, 2.086, -16.078], [6.239, 6.242, -16.078], [2.084, 6.242, -16.078], [4.161, 2.086, -14.712], [8.317, 2.086, -14.712], [4.161, 6.242, -14.712], [8.317, 6.242, -14.712], [6.239, 4.164, -14.698], [6.239, 0.009, -14.698], [2.084, 4.164, -14.697], [2.084, 0.009, -14.697], [8.317, 4.164, -13.247], [4.162, 4.164, -13.247], [4.162, 0.008, -13.247], [8.317, 0.008, -13.247], [2.083, 8.317, -11.823], [2.083, 4.162, -11.823], [6.239, 8.317, -11.823], [6.239, 4.162, -11.823], [2.082, 6.239, -10.23], [2.082, 2.084, -10.23], [6.238, 6.239, -10.229], [6.238, 2.084, -10.229], [4.16, 2.082, -8.619], [4.16, 6.237, -8.619], [8.316, 6.237, -8.619], [8.316, 2.082, -8.619], [0.003, 0.003, -7.262], [0.003, 4.159, -7.262], [4.158, 8.315, -7.262], [4.158, 4.159, -7.262], [6.236, 0.001, -5.903], [6.236, 4.156, -5.903], [2.08, 0.001, -5.903], [2.08, 4.156, -5.903], [6.233, 6.233, -4.298], [6.233, 2.078, -4.298], [2.078, 6.233, -4.298], [2.078, 2.078, -4.298], [0.0, 6.233, -2.695], [0.0, 2.078, -2.695], [4.156, 6.233, -2.695], [4.156, 2.078, -2.695], [0.0, 0.0, -1.348], [0.0, 4.156, -1.348], [4.156, 8.311, -1.348], [4.156, 4.156, -1.348], [6.233, 0.0, 0.0], [6.233, 4.156, 0.0], [2.078, 0.0, 0.0], [2.078, 4.156, 0.0], [6.233, 6.233, 1.603], [6.233, 2.078, 1.603], [2.078, 6.233, 1.603], [2.078, 2.078, 1.603], [0.0, 6.233, 3.206], [0.0, 2.078, 3.206], [4.156, 6.233, 3.206], [4.156, 2.078, 3.206], [0.0, 0.0, 4.554], [0.0, 4.156, 4.554], [4.156, 8.311, 4.554], [4.156, 4.156, 4.554], [6.233, -0.005, 5.914], [6.233, 4.151, 5.914], [2.078, -0.005, 5.914], [2.078, 4.151, 5.914], [2.076, 2.072, 7.528], [6.231, 2.072, 7.528], [2.076, 6.228, 7.528], [6.231, 6.228, 7.528], [8.309, 2.062, 9.124], [4.154, 2.062, 9.124], [8.309, 6.217, 9.126], [4.154, 6.217, 9.126], [-0.004, 4.138, 10.552], [-0.004, 8.295, 10.552], [4.152, 4.138, 10.552], [4.152, 8.295, 10.552], [8.307, 6.215, 12.006], [4.152, 6.215, 12.006], [4.152, 2.059, 12.007], [8.307, 2.059, 12.007], [6.23, 8.292, 12.021], [6.23, 4.136, 12.021], [2.074, 8.292, 12.021], [2.074, 4.136, 12.021], [6.229, 6.212, 13.386], [2.074, 6.212, 13.386], [6.229, 2.057, 13.387], [2.074, 2.057, 13.387], [8.307, 6.211, 14.798], [4.151, 6.211, 14.798], [4.151, 2.055, 14.799], [8.307, 2.055, 14.799], [2.073, 8.289, 14.84], [6.229, 4.133, 14.84], [2.073, 4.133, 14.84], [6.229, 8.289, 14.84], [4.151, 8.288, 16.197], [4.151, 4.132, 16.197], [8.306, 8.288, 16.197], [8.306, 4.132, 16.197], [4.151, 2.054, 17.592], [4.151, 6.21, 17.591], [8.306, 2.054, 17.592], [8.306, 6.21, 17.591], [6.228, 8.288, 17.591], [6.228, 4.132, 17.591], [2.073, 8.288, 17.591], [2.073, 4.132, 17.591], [2.073, 2.054, 18.985], [2.073, 6.21, 18.984], [6.228, 2.054, 18.985], [6.228, 6.21, 18.984]]}}, {"contact_face": "(001)", "contact_strains_percent": [5.4, 5.4], "area_angstrom2": 69.1, "formula": "Al20As32In16Pt40Si16", "electron_barrier_eV": 0.65, "hole_barrier_eV": 0.71, "interface_energy_J_per_m2": 0.57, "k_mesh": [4, 4, 1], "largest_force_eV_per_angstrom": 0.022, "relaxation_settled": true, "thickest_mixed_layer_angstrom": 0.0, "contact_atoms": 56, "contact_atoms_over_3.6_angstrom_from_the_semiconductors": 40, "structure_from_the_learned_potential": {"lattice_angstrom": [[8.311, 0.0, 0.0], [0.0, 8.311, 0.0], [-2.09, -2.108, 37.899]], "species": ["Pt", "Pt", "Pt", "Pt", "Pt", "Pt", "Pt", "Pt", "Si", "Si", "Si", "Si", "Pt", "Pt", "Pt", "Pt", "Pt", "Pt", "Pt", "Pt", "Al", "Al", "Al", "Al", "As", "As", "As", "As", "In", "In", "In", "In", "As", "As", "As", "As", "Al", "Al", "Al", "Al", "As", "As", "As", "As", "In", "In", "In", "In", "As", "As", "As", "As", "Al", "Al", "Al", "Al", "As", "As", "As", "As", "In", "In", "In", "In", "As", "As", "As", "As", "Al", "Al", "Al", "Al", "As", "As", "As", "As", "In", "In", "In", "In", "As", "As", "As", "As", "Al", "Al", "Al", "Al", "Pt", "Pt", "Pt", "Pt", "Pt", "Pt", "Pt", "Pt", "Si", "Si", "Si", "Si", "Pt", "Pt", "Pt", "Pt", "Pt", "Pt", "Pt", "Pt", "Si", "Si", "Si", "Si", "Pt", "Pt", "Pt", "Pt", "Pt", "Pt", "Pt", "Pt", "Si", "Si", "Si", "Si"], "cartesian_positions_angstrom": [[8.315, 2.083, -17.532], [4.16, 2.083, -17.532], [8.315, 6.238, -17.532], [4.16, 6.238, -17.532], [6.238, 4.163, -17.502], [6.238, 0.007, -17.502], [2.082, 4.163, -17.502], [2.082, 0.007, -17.502], [6.238, 6.243, -16.057], [6.238, 2.088, -16.057], [2.083, 2.087, -16.056], [2.083, 6.243, -16.056], [4.16, 2.09, -14.725], [4.16, 6.245, -14.725], [8.316, 6.245, -14.725], [8.316, 2.09, -14.725], [6.236, 0.008, -14.705], [6.236, 4.163, -14.704], [2.08, 0.008, -14.704], [2.08, 4.163, -14.704], [4.16, 0.014, -13.26], [8.315, 0.014, -13.26], [4.16, 4.17, -13.26], [8.315, 4.17, -13.26], [2.082, 8.32, -11.833], [2.082, 4.164, -11.833], [6.238, 8.32, -11.833], [6.238, 4.164, -11.833], [2.081, 2.087, -10.209], [2.081, 6.242, -10.209], [6.237, 2.087, -10.209], [6.237, 6.242, -10.209], [8.315, 6.24, -8.609], [8.315, 2.085, -8.609], [4.16, 2.085, -8.609], [4.159, 6.24, -8.609], [0.003, 0.007, -7.25], [0.003, 4.163, -7.25], [4.159, 8.318, -7.25], [4.159, 4.163, -7.25], [6.236, 0.001, -5.909], [6.236, 4.156, -5.909], [2.081, 0.001, -5.909], [2.081, 4.156, -5.908], [6.233, 6.233, -4.298], [6.233, 2.078, -4.298], [2.078, 6.233, -4.298], [2.078, 2.078, -4.298], [0.0, 6.233, -2.695], [0.0, 2.078, -2.695], [4.156, 6.233, -2.695], [4.156, 2.078, -2.695], [0.0, 0.0, -1.348], [0.0, 4.156, -1.348], [4.156, 8.311, -1.348], [4.156, 4.156, -1.348], [6.233, 0.0, 0.0], [6.233, 4.156, 0.0], [2.078, 0.0, 0.0], [2.078, 4.156, 0.0], [6.233, 6.233, 1.603], [6.233, 2.078, 1.603], [2.078, 6.233, 1.603], [2.078, 2.078, 1.603], [0.0, 6.233, 3.206], [0.0, 2.078, 3.206], [4.156, 6.233, 3.206], [4.156, 2.078, 3.206], [0.0, 0.0, 4.554], [0.0, 4.156, 4.554], [4.156, 8.311, 4.554], [4.156, 4.156, 4.554], [6.233, -0.006, 5.913], [6.233, 4.15, 5.913], [2.077, -0.006, 5.913], [2.077, 4.15, 5.913], [2.075, 6.228, 7.511], [6.23, 6.228, 7.511], [2.075, 2.072, 7.511], [6.23, 2.072, 7.511], [4.152, 2.057, 9.137], [8.308, 2.057, 9.138], [-0.004, 6.212, 9.138], [4.152, 6.212, 9.138], [-0.006, 4.135, 10.569], [4.149, 4.135, 10.569], [-0.006, 8.291, 10.569], [4.149, 8.291, 10.569], [4.15, 6.212, 12.014], [8.305, 2.056, 12.014], [8.305, 6.212, 12.014], [4.15, 2.056, 12.015], [6.227, 4.132, 12.036], [6.227, 8.287, 12.036], [2.071, 4.132, 12.036], [2.071, 8.287, 12.036], [6.228, 6.21, 13.366], [2.072, 6.21, 13.366], [6.228, 2.055, 13.366], [2.072, 2.055, 13.366], [4.149, 6.208, 14.813], [8.304, 2.052, 14.813], [4.149, 2.052, 14.813], [8.304, 6.208, 14.813], [2.07, 8.284, 14.84], [6.225, 8.284, 14.84], [2.07, 4.129, 14.84], [6.225, 4.129, 14.84], [4.148, 8.287, 16.203], [4.148, 4.131, 16.203], [8.304, 8.287, 16.204], [8.304, 4.131, 16.204], [4.147, 6.207, 17.604], [4.147, 2.052, 17.604], [8.303, 6.207, 17.604], [8.303, 2.052, 17.604], [6.226, 8.286, 17.603], [6.226, 4.13, 17.603], [2.07, 8.286, 17.603], [2.07, 4.13, 17.603], [2.07, 2.054, 19.003], [2.07, 6.209, 19.003], [6.226, 2.054, 19.003], [6.226, 6.209, 19.003]]}, "structure_relaxed_in_r2scan": {"lattice_angstrom": [[8.311, 0.0, 0.0], [0.0, 8.311, 0.0], [-2.089, -2.108, 37.87]], "species": ["Pt", "Pt", "Pt", "Pt", "Pt", "Pt", "Pt", "Pt", "Si", "Si", "Si", "Si", "Pt", "Pt", "Pt", "Pt", "Pt", "Pt", "Pt", "Pt", "Al", "Al", "Al", "Al", "As", "As", "As", "As", "In", "In", "In", "In", "As", "As", "As", "As", "Al", "Al", "Al", "Al", "As", "As", "As", "As", "In", "In", "In", "In", "As", "As", "As", "As", "Al", "Al", "Al", "Al", "As", "As", "As", "As", "In", "In", "In", "In", "As", "As", "As", "As", "Al", "Al", "Al", "Al", "As", "As", "As", "As", "In", "In", "In", "In", "As", "As", "As", "As", "Al", "Al", "Al", "Al", "Pt", "Pt", "Pt", "Pt", "Pt", "Pt", "Pt", "Pt", "Si", "Si", "Si", "Si", "Pt", "Pt", "Pt", "Pt", "Pt", "Pt", "Pt", "Pt", "Si", "Si", "Si", "Si", "Pt", "Pt", "Pt", "Pt", "Pt", "Pt", "Pt", "Pt", "Si", "Si", "Si", "Si"], "cartesian_positions_angstrom": [[8.317, 2.085, -17.529], [4.162, 2.085, -17.529], [8.317, 6.241, -17.529], [4.162, 6.241, -17.529], [6.24, 4.163, -17.487], [6.24, 0.007, -17.487], [2.084, 4.163, -17.487], [2.084, 0.007, -17.487], [6.239, 6.242, -16.078], [6.239, 2.086, -16.078], [2.084, 2.086, -16.078], [2.084, 6.242, -16.078], [4.161, 2.086, -14.712], [4.161, 6.242, -14.712], [8.317, 6.242, -14.712], [8.317, 2.086, -14.712], [6.239, 0.009, -14.698], [6.239, 4.164, -14.698], [2.084, 0.009, -14.697], [2.084, 4.164, -14.697], [4.162, 0.008, -13.247], [8.317, 0.008, -13.247], [4.162, 4.164, -13.247], [8.317, 4.164, -13.247], [2.083, 8.317, -11.823], [2.083, 4.162, -11.823], [6.239, 8.317, -11.823], [6.239, 4.162, -11.823], [2.082, 2.084, -10.23], [2.082, 6.239, -10.23], [6.238, 2.084, -10.229], [6.238, 6.239, -10.229], [8.316, 6.237, -8.619], [8.316, 2.082, -8.619], [4.16, 2.082, -8.619], [4.16, 6.237, -8.619], [0.003, 0.003, -7.262], [0.003, 4.159, -7.262], [4.158, 8.314, -7.262], [4.158, 4.159, -7.262], [6.236, 0.001, -5.903], [6.236, 4.156, -5.903], [2.08, 0.001, -5.903], [2.08, 4.156, -5.903], [6.233, 6.233, -4.298], [6.233, 2.078, -4.298], [2.078, 6.233, -4.298], [2.078, 2.078, -4.298], [0.0, 6.233, -2.695], [0.0, 2.078, -2.695], [4.156, 6.233, -2.695], [4.156, 2.078, -2.695], [0.0, 0.0, -1.348], [0.0, 4.156, -1.348], [4.156, 8.311, -1.348], [4.156, 4.156, -1.348], [6.233, 0.0, 0.0], [6.233, 4.156, 0.0], [2.078, 0.0, 0.0], [2.078, 4.156, 0.0], [6.233, 6.233, 1.603], [6.233, 2.078, 1.603], [2.078, 6.233, 1.603], [2.078, 2.078, 1.603], [0.0, 6.233, 3.206], [0.0, 2.078, 3.206], [4.156, 6.233, 3.206], [4.156, 2.078, 3.206], [0.0, 0.0, 4.554], [0.0, 4.156, 4.554], [4.156, 8.311, 4.554], [4.156, 4.156, 4.554], [6.233, -0.005, 5.914], [6.233, 4.151, 5.914], [2.078, -0.005, 5.914], [2.078, 4.151, 5.914], [2.076, 6.228, 7.528], [6.231, 6.228, 7.528], [2.076, 2.072, 7.528], [6.231, 2.072, 7.528], [4.154, 2.062, 9.124], [8.309, 2.062, 9.124], [-0.002, 6.217, 9.125], [4.154, 6.217, 9.125], [-0.004, 4.138, 10.552], [4.152, 4.138, 10.552], [-0.004, 8.294, 10.552], [4.152, 8.294, 10.552], [4.152, 6.215, 12.006], [8.307, 2.059, 12.007], [8.307, 6.215, 12.006], [4.152, 2.059, 12.007], [6.23, 4.136, 12.021], [6.23, 8.292, 12.021], [2.074, 4.136, 12.021], [2.074, 8.292, 12.021], [6.229, 6.212, 13.387], [2.074, 6.212, 13.387], [6.229, 2.057, 13.387], [2.074, 2.057, 13.387], [4.151, 6.211, 14.798], [8.307, 2.055, 14.799], [4.151, 2.055, 14.799], [8.307, 6.211, 14.798], [2.073, 8.289, 14.84], [6.229, 8.289, 14.84], [2.073, 4.133, 14.84], [6.229, 4.133, 14.84], [4.151, 8.288, 16.197], [4.151, 4.132, 16.197], [8.306, 8.288, 16.197], [8.306, 4.132, 16.197], [4.15, 6.21, 17.591], [4.15, 2.054, 17.591], [8.306, 6.21, 17.591], [8.306, 2.054, 17.592], [6.228, 8.288, 17.591], [6.228, 4.132, 17.591], [2.073, 8.288, 17.591], [2.073, 4.132, 17.591], [2.072, 2.054, 18.984], [2.072, 6.21, 18.984], [6.228, 2.054, 18.984], [6.228, 6.21, 18.984]]}}, {"contact_face": "(001)", "contact_strains_percent": [5.4, 5.4], "area_angstrom2": 86.3, "formula": "Al26As40In20Pt52Si21", "electron_barrier_eV": 0.89, "hole_barrier_eV": 0.47, "interface_energy_J_per_m2": 0.79, "rough_electron_barriers_at_the_semiconductors_upper_and_lower_faces_from_the_field_in_its_middle_eV": [1.01, 0.76], "k_mesh": [4, 4, 1], "largest_force_eV_per_angstrom": 0.056, "relaxation_settled": true, "thickest_mixed_layer_angstrom": 0.8, "contact_atoms": 73, "contact_atoms_over_3.6_angstrom_from_the_semiconductors": 47, "structure_from_the_learned_potential": {"lattice_angstrom": [[4.156, 8.311, 0.0], [-8.311, 4.156, 0.0], [3.335, -3.101, 39.185]], "species": ["Pt", "Pt", "Pt", "Pt", "Pt", "Pt", "Pt", "Pt", "Pt", "Pt", "Si", "Si", "Si", "Si", "Si", "Pt", "Pt", "Pt", "Pt", "Pt", "Pt", "Pt", "Pt", "Pt", "Pt", "Al", "Al", "Al", "Al", "Al", "Al", "Pt", "As", "As", "As", "As", "As", "In", "In", "In", "In", "In", "As", "As", "As", "As", "As", "Al", "Al", "Al", "Al", "Al", "As", "As", "As", "As", "As", "In", "In", "In", "In", "In", "As", "As", "As", "As", "As", "Al", "Al", "Al", "Al", "Al", "As", "As", "As", "As", "As", "In", "In", "In", "In", "In", "As", "As", "As", "As", "As", "Al", "Al", "Al", "Al", "Al", "As", "As", "As", "As", "As", "In", "In", "In", "In", "In", "As", "As", "As", "As", "Pt", "Al", "As", "Al", "Al", "Al", "Si", "Al", "Pt", "Pt", "Pt", "Pt", "Pt", "Pt", "Pt", "Pt", "Pt", "Pt", "Si", "Si", "Si", "Si", "Si", "Pt", "Pt", "Pt", "Pt", "Pt", "Pt", "Pt", "Pt", "Pt", "Pt", "Si", "Si", "Si", "Si", "Si", "Pt", "Pt", "Pt", "Pt", "Pt", "Pt", "Pt", "Pt", "Pt", "Pt", "Si", "Si", "Si", "Si", "Si"], "cartesian_positions_angstrom": [[-3.745, 4.307, -18.282], [-3.289, 7.211, -18.262], [-6.225, 7.643, -18.276], [-0.832, 3.919, -18.284], [-6.636, 4.742, -18.246], [-2.904, 10.145, -18.228], [-1.229, 1.014, -18.234], [2.515, 6.397, -18.232], [-0.376, 6.808, -18.192], [-0.007, 9.732, -18.168], [-4.535, 8.893, -16.816], [1.275, 8.077, -16.803], [-2.053, 5.56, -16.81], [0.433, 2.265, -16.81], [-5.464, 3.08, -16.75], [-3.821, 4.39, -15.518], [-3.29, 7.197, -15.499], [-6.156, 7.603, -15.498], [-0.778, 3.948, -15.468], [-6.742, 4.748, -15.41], [-1.31, 1.128, -15.386], [-2.981, 10.19, -15.363], [2.482, 6.42, -15.36], [0.001, 9.793, -15.298], [-0.35, 6.781, -15.278], [-1.74, 8.487, -14.016], [-2.508, 2.984, -13.999], [0.906, 4.948, -13.936], [-5.031, 5.87, -13.932], [-4.214, 11.903, -13.924], [1.214, 8.137, -13.814], [-4.576, 8.208, -13.307], [-5.333, 4.24, -11.84], [2.597, 8.237, -11.825], [-2.596, 8.348, -11.774], [1.844, 4.221, -11.76], [-2.845, 4.032, -11.716], [-2.058, 10.457, -10.277], [-2.151, 6.233, -10.264], [-6.161, 6.21, -10.218], [-2.072, 2.001, -10.195], [2.152, 6.246, -10.166], [-0.024, 6.244, -8.682], [0.033, 2.076, -8.631], [-0.013, 10.323, -8.602], [-4.095, 10.446, -8.574], [-4.138, 6.27, -8.54], [-4.148, 4.143, -7.266], [-4.132, 8.35, -7.23], [-0.0, 0.034, -7.226], [0.004, 4.171, -7.294], [-0.035, 8.275, -7.25], [-6.221, 4.157, -5.902], [-6.236, 8.326, -5.92], [2.059, 8.307, -5.911], [-2.064, 4.149, -5.921], [-2.077, 8.308, -5.877], [-2.078, 10.389, -4.298], [-6.233, 6.233, -4.298], [2.078, 6.233, -4.298], [-2.078, 2.078, -4.298], [-2.078, 6.233, -4.298], [-4.156, 2.078, -2.695], [-4.156, 6.233, -2.695], [-4.156, 10.389, -2.695], [0.0, 2.078, -2.695], [0.0, 6.233, -2.695], [-4.156, 4.156, -1.348], [-4.156, 8.311, -1.348], [0.0, 0.0, -1.348], [0.0, 4.156, -1.348], [0.0, 8.311, -1.348], [-6.233, 4.156, 0.0], [-6.233, 8.311, 0.0], [2.078, 8.311, 0.0], [-2.078, 4.156, 0.0], [-2.078, 8.311, 0.0], [-2.078, 10.389, 1.603], [-6.233, 6.233, 1.603], [2.078, 6.233, 1.603], [-2.078, 2.078, 1.603], [-2.078, 6.233, 1.603], [-4.156, 2.078, 3.206], [-4.156, 6.233, 3.206], [-4.156, 10.389, 3.206], [0.0, 2.078, 3.206], [0.0, 6.233, 3.206], [-4.156, 4.156, 4.554], [-4.156, 8.311, 4.554], [0.0, 0.0, 4.554], [0.0, 4.156, 4.554], [0.0, 8.311, 4.554], [-6.219, 4.2, 5.847], [-6.253, 8.288, 5.938], [2.082, 8.318, 5.968], [-2.065, 4.132, 5.942], [-2.089, 8.283, 5.835], [-2.64, 6.25, 7.437], [-5.565, 6.203, 7.463], [-2.037, 10.399, 7.345], [1.842, 6.209, 7.555], [-1.839, 2.084, 7.621], [-4.162, 10.298, 8.914], [-0.497, 6.562, 8.974], [0.582, 1.68, 9.053], [-4.153, 2.096, 9.047], [-3.863, 12.15, 10.504], [-0.62, 8.555, 10.662], [-4.072, 6.175, 10.768], [-3.806, 9.262, 11.075], [-0.989, 5.655, 11.132], [-4.458, 3.298, 11.137], [1.045, 2.5, 11.224], [2.214, 8.281, 11.26], [-2.392, 7.532, 12.278], [-5.418, 7.78, 12.402], [-5.859, 4.966, 12.411], [-2.0, 10.358, 12.5], [-2.817, 4.595, 12.518], [0.516, 7.081, 12.591], [0.897, 9.928, 12.586], [0.08, 4.116, 12.642], [-4.912, 10.75, 12.698], [-0.372, 1.271, 12.7], [-4.136, 6.2, 13.916], [1.722, 5.365, 13.972], [-0.815, 8.716, 13.96], [-3.266, 12.016, 13.978], [-1.653, 2.921, 13.989], [-2.48, 7.457, 15.292], [-5.37, 7.843, 15.33], [-5.793, 4.96, 15.327], [-2.879, 4.564, 15.355], [-2.058, 10.36, 15.374], [0.436, 7.05, 15.396], [0.847, 9.957, 15.4], [0.046, 4.151, 15.418], [-4.971, 10.76, 15.45], [-0.409, 1.226, 15.429], [-7.045, 6.626, 16.76], [-1.217, 5.805, 16.754], [-3.718, 9.107, 16.759], [2.097, 8.285, 16.79], [-4.543, 3.307, 16.749], [0.039, 4.138, 18.172], [-2.469, 7.46, 18.135], [-4.97, 10.762, 18.215], [0.848, 9.956, 18.166], [-5.794, 4.958, 18.118], [-0.393, 1.215, 18.158], [-2.879, 4.556, 18.136], [-5.371, 7.861, 18.161], [0.431, 7.046, 18.177], [-2.059, 10.367, 18.16], [-4.128, 6.208, 19.549], [1.696, 5.373, 19.59], [-0.813, 8.713, 19.566], [-3.312, 12.026, 19.564], [-1.631, 2.886, 19.549]]}, "structure_relaxed_in_r2scan": {"lattice_angstrom": [[4.156, 8.311, 0.0], [-8.311, 4.156, 0.0], [3.341, -3.12, 39.193]], "species": ["Pt", "Pt", "Pt", "Pt", "Pt", "Pt", "Pt", "Pt", "Pt", "Pt", "Si", "Si", "Si", "Si", "Si", "Pt", "Pt", "Pt", "Pt", "Pt", "Pt", "Pt", "Pt", "Pt", "Pt", "Al", "Al", "Al", "Al", "Al", "Al", "Pt", "As", "As", "As", "As", "As", "In", "In", "In", "In", "In", "As", "As", "As", "As", "As", "Al", "Al", "Al", "Al", "Al", "As", "As", "As", "As", "As", "In", "In", "In", "In", "In", "As", "As", "As", "As", "As", "Al", "Al", "Al", "Al", "Al", "As", "As", "As", "As", "As", "In", "In", "In", "In", "In", "As", "As", "As", "As", "As", "Al", "Al", "Al", "Al", "Al", "As", "As", "As", "As", "As", "In", "In", "In", "In", "In", "As", "As", "As", "As", "Pt", "Al", "As", "Al", "Al", "Al", "Si", "Al", "Pt", "Pt", "Pt", "Pt", "Pt", "Pt", "Pt", "Pt", "Pt", "Pt", "Si", "Si", "Si", "Si", "Si", "Pt", "Pt", "Pt", "Pt", "Pt", "Pt", "Pt", "Pt", "Pt", "Pt", "Si", "Si", "Si", "Si", "Si", "Pt", "Pt", "Pt", "Pt", "Pt", "Pt", "Pt", "Pt", "Pt", "Pt", "Si", "Si", "Si", "Si", "Si"], "cartesian_positions_angstrom": [[-3.746, 4.324, -18.286], [-3.292, 7.23, -18.269], [-6.227, 7.657, -18.27], [-0.828, 3.937, -18.288], [-6.64, 4.739, -18.248], [-2.902, 10.154, -18.237], [-1.236, 1.031, -18.239], [2.509, 6.411, -18.232], [-0.387, 6.829, -18.193], [-0.002, 9.74, -18.172], [-4.522, 8.908, -16.819], [1.264, 8.092, -16.793], [-2.061, 5.572, -16.827], [0.437, 2.275, -16.829], [-5.463, 3.082, -16.762], [-3.82, 4.399, -15.519], [-3.297, 7.21, -15.5], [-6.148, 7.62, -15.496], [-0.787, 3.96, -15.47], [-6.744, 4.763, -15.404], [-1.302, 1.119, -15.396], [-2.976, 10.199, -15.364], [2.488, 6.414, -15.368], [-0.002, 9.782, -15.3], [-0.336, 6.79, -15.292], [-1.747, 8.482, -14.001], [-2.515, 2.982, -13.998], [0.906, 4.946, -13.923], [-5.028, 5.846, -13.895], [-4.21, 11.9, -13.905], [1.233, 8.132, -13.799], [-4.586, 8.172, -13.271], [-5.331, 4.216, -11.833], [2.626, 8.235, -11.81], [-2.581, 8.338, -11.761], [1.793, 4.185, -11.742], [-2.846, 4.024, -11.716], [-2.058, 10.443, -10.263], [-2.148, 6.223, -10.264], [-6.16, 6.174, -10.209], [-2.075, 1.999, -10.19], [2.151, 6.224, -10.186], [-0.022, 6.235, -8.684], [0.03, 2.069, -8.631], [-0.013, 10.314, -8.597], [-4.102, 10.434, -8.577], [-4.138, 6.265, -8.542], [-4.149, 4.136, -7.262], [-4.128, 8.346, -7.23], [-0.009, 0.022, -7.23], [0.009, 4.165, -7.296], [-0.035, 8.264, -7.249], [-6.228, 4.155, -5.903], [-6.235, 8.324, -5.919], [2.056, 8.306, -5.907], [-2.063, 4.15, -5.921], [-2.075, 8.308, -5.874], [-2.078, 10.389, -4.298], [-6.233, 6.233, -4.298], [2.078, 6.233, -4.298], [-2.078, 2.078, -4.298], [-2.078, 6.233, -4.298], [-4.156, 2.078, -2.695], [-4.156, 6.233, -2.695], [-4.156, 10.389, -2.695], [0.0, 2.078, -2.695], [0.0, 6.233, -2.695], [-4.156, 4.156, -1.348], [-4.156, 8.311, -1.348], [0.0, 0.0, -1.348], [0.0, 4.156, -1.348], [0.0, 8.311, -1.348], [-6.233, 4.156, 0.0], [-6.233, 8.311, 0.0], [2.078, 8.311, 0.0], [-2.078, 4.156, 0.0], [-2.078, 8.311, 0.0], [-2.078, 10.389, 1.603], [-6.233, 6.233, 1.603], [2.078, 6.233, 1.603], [-2.078, 2.078, 1.603], [-2.078, 6.233, 1.603], [-4.156, 2.078, 3.206], [-4.156, 6.233, 3.206], [-4.156, 10.389, 3.206], [0.0, 2.078, 3.206], [0.0, 6.233, 3.206], [-4.156, 4.156, 4.554], [-4.156, 8.311, 4.554], [0.0, 0.0, 4.554], [0.0, 4.156, 4.554], [0.0, 8.311, 4.554], [-6.22, 4.205, 5.853], [-6.255, 8.287, 5.932], [2.084, 8.32, 5.974], [-2.064, 4.144, 5.94], [-2.087, 8.289, 5.831], [-2.671, 6.264, 7.43], [-5.563, 6.209, 7.472], [-2.058, 10.401, 7.356], [1.832, 6.204, 7.551], [-1.846, 2.095, 7.615], [-4.186, 10.256, 8.914], [-0.509, 6.569, 8.976], [0.568, 1.708, 9.054], [-4.153, 2.105, 9.034], [-3.855, 12.143, 10.483], [-0.611, 8.565, 10.662], [-4.082, 6.186, 10.773], [-3.806, 9.23, 11.063], [-1.003, 5.641, 11.121], [-4.484, 3.293, 11.115], [1.024, 2.531, 11.212], [2.24, 8.262, 11.301], [-2.388, 7.511, 12.33], [-5.406, 7.741, 12.414], [-5.89, 4.957, 12.407], [-2.014, 10.345, 12.496], [-2.857, 4.609, 12.526], [0.503, 7.084, 12.602], [0.892, 9.938, 12.588], [0.089, 4.149, 12.657], [-4.894, 10.704, 12.712], [-0.368, 1.299, 12.706], [-4.155, 6.188, 13.914], [1.73, 5.356, 13.987], [-0.82, 8.718, 13.951], [-3.275, 12.03, 13.963], [-1.648, 2.945, 13.991], [-2.482, 7.446, 15.296], [-5.364, 7.85, 15.348], [-5.793, 4.963, 15.333], [-2.886, 4.559, 15.373], [-2.06, 10.37, 15.368], [0.444, 7.049, 15.393], [0.842, 9.954, 15.395], [0.046, 4.157, 15.432], [-4.959, 10.767, 15.459], [-0.41, 1.242, 15.432], [-7.039, 6.621, 16.778], [-1.216, 5.808, 16.775], [-3.709, 9.107, 16.778], [2.105, 8.287, 16.81], [-4.548, 3.301, 16.767], [0.039, 4.142, 18.175], [-2.463, 7.459, 18.135], [-4.962, 10.764, 18.217], [0.847, 9.952, 18.167], [-5.797, 4.955, 18.128], [-0.395, 1.227, 18.163], [-2.876, 4.55, 18.146], [-5.367, 7.857, 18.165], [0.443, 7.045, 18.176], [-2.06, 10.368, 18.161], [-4.125, 6.204, 19.535], [1.7, 5.368, 19.572], [-0.815, 8.709, 19.551], [-3.308, 12.025, 19.547], [-1.635, 2.886, 19.537]]}}, {"contact_face": "(110)", "contact_strains_percent": [5.4, -1.4], "area_angstrom2": 86.3, "formula": "Al26As40In21Pt52Si20", "electron_barrier_eV": 0.93, "hole_barrier_eV": 0.43, "interface_energy_J_per_m2": 0.81, "rough_electron_barriers_at_the_semiconductors_upper_and_lower_faces_from_the_field_in_its_middle_eV": [0.79, 1.07], "k_mesh": [4, 4, 1], "largest_force_eV_per_angstrom": 0.054, "relaxation_settled": true, "thickest_mixed_layer_angstrom": 1.6, "contact_atoms": 72, "contact_atoms_over_3.6_angstrom_from_the_semiconductors": 46, "structure_from_the_learned_potential": {"lattice_angstrom": [[4.156, 8.311, 0.0], [-8.311, 4.156, 0.0], [-0.182, 2.084, 38.955]], "species": ["Pt", "Pt", "Pt", "Pt", "Pt", "Pt", "Pt", "Pt", "Pt", "Pt", "Si", "Si", "Si", "Si", "Si", "Pt", "Pt", "Pt", "Pt", "Pt", "Pt", "Pt", "Pt", "Pt", "Pt", "Al", "Al", "Al", "Al", "Al", "As", "Al", "Pt", "As", "As", "As", "As", "In", "In", "In", "In", "In", "As", "As", "As", "As", "As", "Al", "Al", "Al", "Al", "Al", "As", "As", "As", "As", "As", "In", "In", "In", "In", "In", "As", "As", "As", "As", "As", "Al", "Al", "Al", "Al", "Al", "As", "As", "As", "As", "As", "In", "In", "In", "In", "In", "As", "As", "As", "As", "As", "Al", "Al", "Al", "Al", "Al", "As", "As", "As", "As", "As", "In", "In", "In", "In", "In", "As", "As", "Pt", "As", "As", "In", "Al", "As", "Al", "Al", "Al", "Al", "Pt", "Pt", "Pt", "Pt", "Pt", "Pt", "Pt", "Pt", "Pt", "Pt", "Si", "Si", "Si", "Si", "Si", "Pt", "Pt", "Pt", "Pt", "Pt", "Pt", "Pt", "Pt", "Pt", "Pt", "Si", "Si", "Si", "Si", "Si", "Pt", "Pt", "Pt", "Pt", "Pt", "Pt", "Pt", "Pt", "Pt", "Pt", "Si", "Si", "Si", "Si", "Si"], "cartesian_positions_angstrom": [[-1.338, 7.944, -18.207], [-4.242, 8.398, -18.181], [1.598, 7.54, -18.187], [-1.742, 5.046, -18.15], [1.166, 4.636, -18.12], [-2.133, 2.144, -18.126], [-4.654, 5.47, -18.094], [-5.049, 2.55, -18.107], [-3.791, 11.287, -18.096], [0.764, 1.715, -18.01], [0.359, 9.246, -16.733], [-3.014, 6.704, -16.72], [2.851, 5.918, -16.706], [-0.495, 3.385, -16.683], [-6.283, 4.201, -16.675], [-1.345, 7.988, -15.476], [1.61, 7.595, -15.436], [-4.223, 8.419, -15.414], [-1.724, 5.09, -15.331], [1.132, 4.714, -15.3], [-4.69, 5.513, -15.244], [-2.144, 2.181, -15.254], [-5.035, 2.53, -15.225], [-3.747, 11.279, -15.221], [0.695, 1.827, -14.989], [-0.091, 6.42, -14.007], [-3.373, 3.87, -13.867], [-2.605, 9.422, -13.863], [-5.701, 7.369, -13.846], [3.119, 8.7, -13.821], [-6.292, 4.222, -13.522], [-0.254, 3.578, -13.354], [0.193, 8.644, -13.237], [-2.137, 4.165, -11.782], [1.716, 3.644, -11.663], [-1.741, 8.862, -11.671], [2.078, 8.331, -11.665], [-2.088, 6.479, -10.326], [2.09, 6.009, -10.308], [-6.277, 5.644, -10.123], [-2.015, 11.034, -10.118], [-2.098, 2.128, -10.059], [-0.004, 6.232, -8.691], [-4.158, 10.378, -8.662], [-4.134, 6.243, -8.655], [0.004, 2.047, -8.514], [-4.168, 2.129, -8.492], [-4.093, 4.209, -7.209], [-4.148, 8.314, -7.301], [-0.063, -0.04, -7.227], [0.02, 4.175, -7.269], [-0.017, 8.296, -7.275], [-6.237, 4.158, -5.916], [-6.213, 8.321, -5.918], [2.034, 8.299, -5.883], [-2.029, 4.167, -5.878], [-2.089, 8.301, -5.915], [-2.078, 10.389, -4.298], [-6.233, 6.233, -4.298], [2.078, 6.233, -4.298], [-2.078, 2.078, -4.298], [-2.078, 6.233, -4.298], [-4.156, 2.078, -2.695], [-4.156, 6.233, -2.695], [-4.156, 10.389, -2.695], [0.0, 2.078, -2.695], [0.0, 6.233, -2.695], [-4.156, 4.156, -1.348], [-4.156, 8.311, -1.348], [0.0, 0.0, -1.348], [0.0, 4.156, -1.348], [0.0, 8.311, -1.348], [-6.233, 4.156, 0.0], [-6.233, 8.311, 0.0], [2.078, 8.311, 0.0], [-2.078, 4.156, 0.0], [-2.078, 8.311, 0.0], [-2.078, 10.389, 1.603], [-6.233, 6.233, 1.603], [2.078, 6.233, 1.603], [-2.078, 2.078, 1.603], [-2.078, 6.233, 1.603], [-4.156, 2.078, 3.206], [-4.156, 6.233, 3.206], [-4.156, 10.389, 3.206], [0.0, 2.078, 3.206], [0.0, 6.233, 3.206], [-4.156, 4.156, 4.554], [-4.156, 8.311, 4.554], [0.0, 0.0, 4.554], [0.0, 4.156, 4.554], [0.0, 8.311, 4.554], [-6.216, 4.213, 5.863], [-6.268, 8.334, 5.908], [2.1, 8.272, 5.9], [-2.056, 4.013, 5.975], [-2.102, 8.304, 5.886], [-2.063, 10.444, 7.428], [-1.671, 1.879, 7.648], [2.182, 6.22, 7.569], [-2.19, 6.167, 7.445], [-6.497, 6.267, 7.511], [0.08, 10.273, 8.924], [-0.08, 6.444, 8.966], [0.359, 0.964, 9.502], [-4.217, 6.963, 8.964], [-4.054, 10.802, 9.219], [-1.031, 2.875, 10.489], [-0.214, 8.405, 10.609], [-5.805, 5.93, 10.586], [-3.458, 8.625, 10.832], [2.912, 7.967, 11.069], [-4.089, 3.021, 11.08], [-0.588, 5.598, 11.141], [1.441, 9.621, 12.394], [-1.984, 7.211, 12.377], [-2.346, 4.27, 12.417], [-1.574, 9.93, 12.387], [0.535, 3.928, 12.57], [1.129, 6.845, 12.459], [-4.386, 10.302, 12.464], [-8.051, 5.142, 12.513], [-5.24, 4.578, 12.521], [-5.057, 7.444, 12.465], [-3.594, 5.92, 13.808], [-2.778, 11.662, 13.791], [-6.068, 9.231, 13.861], [-1.07, 2.574, 13.88], [-0.264, 8.381, 13.851], [1.407, 9.634, 15.234], [-2.327, 4.237, 15.247], [-1.934, 7.134, 15.238], [0.593, 3.806, 15.339], [-1.518, 10.037, 15.235], [0.986, 6.721, 15.274], [-5.237, 4.622, 15.279], [-8.128, 5.052, 15.277], [-4.41, 10.472, 15.268], [-4.828, 7.553, 15.282], [2.656, 7.976, 16.641], [-0.672, 5.475, 16.654], [-3.991, 2.981, 16.629], [-3.168, 8.797, 16.638], [-6.472, 6.294, 16.676], [-4.419, 10.46, 18.022], [0.581, 3.81, 18.115], [1.412, 9.631, 18.011], [-1.923, 7.13, 18.025], [-5.228, 4.637, 18.062], [-8.147, 5.062, 18.061], [0.988, 6.714, 18.051], [-2.324, 4.223, 18.04], [-1.502, 10.042, 18.003], [-4.828, 7.555, 18.072], [-1.073, 2.563, 19.461], [-0.253, 8.381, 19.417], [-3.576, 5.892, 19.45], [-2.748, 11.704, 19.425], [-6.08, 9.219, 19.468]]}, "structure_relaxed_in_r2scan": {"lattice_angstrom": [[4.156, 8.311, 0.0], [-8.311, 4.156, 0.0], [-0.186, 2.066, 38.972]], "species": ["Pt", "Pt", "Pt", "Pt", "Pt", "Pt", "Pt", "Pt", "Pt", "Pt", "Si", "Si", "Si", "Si", "Si", "Pt", "Pt", "Pt", "Pt", "Pt", "Pt", "Pt", "Pt", "Pt", "Pt", "Al", "Al", "Al", "Al", "Al", "As", "Al", "Pt", "As", "As", "As", "As", "In", "In", "In", "In", "In", "As", "As", "As", "As", "As", "Al", "Al", "Al", "Al", "Al", "As", "As", "As", "As", "As", "In", "In", "In", "In", "In", "As", "As", "As", "As", "As", "Al", "Al", "Al", "Al", "Al", "As", "As", "As", "As", "As", "In", "In", "In", "In", "In", "As", "As", "As", "As", "As", "Al", "Al", "Al", "Al", "Al", "As", "As", "As", "As", "As", "In", "In", "In", "In", "In", "As", "As", "Pt", "As", "As", "In", "Al", "As", "Al", "Al", "Al", "Al", "Pt", "Pt", "Pt", "Pt", "Pt", "Pt", "Pt", "Pt", "Pt", "Pt", "Si", "Si", "Si", "Si", "Si", "Pt", "Pt", "Pt", "Pt", "Pt", "Pt", "Pt", "Pt", "Pt", "Pt", "Si", "Si", "Si", "Si", "Si", "Pt", "Pt", "Pt", "Pt", "Pt", "Pt", "Pt", "Pt", "Pt", "Pt", "Si", "Si", "Si", "Si", "Si"], "cartesian_positions_angstrom": [[-1.344, 7.967, -18.215], [-4.238, 8.406, -18.197], [1.595, 7.568, -18.192], [-1.733, 5.059, -18.156], [1.18, 4.666, -18.12], [-2.14, 2.162, -18.132], [-4.654, 5.482, -18.115], [-5.057, 2.573, -18.116], [-3.8, 11.304, -18.119], [0.775, 1.732, -18.032], [0.353, 9.269, -16.73], [-3.033, 6.72, -16.734], [2.861, 5.939, -16.719], [-0.494, 3.39, -16.695], [-6.279, 4.213, -16.674], [-1.354, 8.001, -15.49], [1.616, 7.618, -15.443], [-4.238, 8.436, -15.418], [-1.743, 5.096, -15.349], [1.119, 4.693, -15.31], [-4.69, 5.503, -15.243], [-2.119, 2.181, -15.253], [-5.027, 2.534, -15.215], [-3.726, 11.299, -15.236], [0.723, 1.804, -15.072], [-0.092, 6.424, -14.026], [-3.36, 3.861, -13.844], [-2.617, 9.411, -13.848], [-5.686, 7.363, -13.834], [3.133, 8.699, -13.811], [-6.298, 4.201, -13.515], [-0.26, 3.571, -13.351], [0.185, 8.625, -13.194], [-2.139, 4.173, -11.768], [1.722, 3.624, -11.664], [-1.779, 8.834, -11.66], [2.11, 8.301, -11.658], [-2.101, 6.47, -10.301], [2.098, 5.995, -10.293], [-6.281, 5.605, -10.12], [-2.019, 11.027, -10.12], [-2.096, 2.108, -10.065], [-0.003, 6.228, -8.69], [-4.154, 10.371, -8.648], [-4.151, 6.242, -8.644], [0.004, 2.046, -8.516], [-4.169, 2.122, -8.498], [-4.091, 4.202, -7.207], [-4.151, 8.31, -7.285], [-0.07, -0.04, -7.224], [0.016, 4.171, -7.264], [-0.016, 8.292, -7.269], [-6.239, 4.158, -5.917], [-6.219, 8.319, -5.91], [2.031, 8.3, -5.878], [-2.031, 4.166, -5.872], [-2.087, 8.302, -5.908], [-2.078, 10.389, -4.298], [-6.233, 6.233, -4.298], [2.078, 6.233, -4.298], [-2.078, 2.078, -4.298], [-2.078, 6.233, -4.298], [-4.156, 2.078, -2.695], [-4.156, 6.233, -2.695], [-4.156, 10.389, -2.695], [0.0, 2.078, -2.695], [0.0, 6.233, -2.695], [-4.156, 4.156, -1.348], [-4.156, 8.311, -1.348], [0.0, 0.0, -1.348], [0.0, 4.156, -1.348], [0.0, 8.311, -1.348], [-6.233, 4.156, 0.0], [-6.233, 8.311, 0.0], [2.078, 8.311, 0.0], [-2.078, 4.156, 0.0], [-2.078, 8.311, 0.0], [-2.078, 10.389, 1.603], [-6.233, 6.233, 1.603], [2.078, 6.233, 1.603], [-2.078, 2.078, 1.603], [-2.078, 6.233, 1.603], [-4.156, 2.078, 3.206], [-4.156, 6.233, 3.206], [-4.156, 10.389, 3.206], [0.0, 2.078, 3.206], [0.0, 6.233, 3.206], [-4.156, 4.156, 4.554], [-4.156, 8.311, 4.554], [0.0, 0.0, 4.554], [0.0, 4.156, 4.554], [0.0, 8.311, 4.554], [-6.213, 4.214, 5.864], [-6.268, 8.328, 5.906], [2.103, 8.266, 5.904], [-2.057, 4.009, 5.98], [-2.102, 8.312, 5.888], [-2.056, 10.446, 7.428], [-1.645, 1.867, 7.664], [2.192, 6.208, 7.562], [-2.152, 6.176, 7.436], [-6.461, 6.265, 7.52], [0.098, 10.271, 8.917], [-0.059, 6.433, 8.968], [0.394, 0.991, 9.534], [-4.18, 6.999, 8.967], [-4.057, 10.827, 9.186], [-1.072, 2.849, 10.505], [-0.205, 8.405, 10.626], [-5.736, 5.899, 10.525], [-3.451, 8.646, 10.847], [2.906, 7.953, 11.035], [-4.102, 3.028, 11.058], [-0.585, 5.6, 11.142], [1.445, 9.637, 12.41], [-1.987, 7.195, 12.385], [-2.352, 4.271, 12.435], [-1.569, 9.927, 12.371], [0.52, 3.904, 12.568], [1.122, 6.865, 12.463], [-4.389, 10.323, 12.489], [-8.101, 5.124, 12.518], [-5.273, 4.577, 12.521], [-5.066, 7.425, 12.463], [-3.61, 5.931, 13.817], [-2.792, 11.665, 13.818], [-6.075, 9.221, 13.862], [-1.082, 2.596, 13.894], [-0.279, 8.385, 13.844], [1.404, 9.639, 15.241], [-2.344, 4.249, 15.256], [-1.933, 7.142, 15.247], [0.58, 3.824, 15.341], [-1.527, 10.05, 15.23], [0.982, 6.734, 15.28], [-5.246, 4.617, 15.278], [-8.137, 5.069, 15.279], [-4.423, 10.473, 15.283], [-4.838, 7.555, 15.283], [2.649, 7.978, 16.662], [-0.675, 5.484, 16.675], [-3.998, 2.974, 16.649], [-3.177, 8.799, 16.652], [-6.477, 6.3, 16.701], [-4.432, 10.461, 18.03], [0.569, 3.821, 18.117], [1.412, 9.639, 18.027], [-1.928, 7.137, 18.035], [-5.223, 4.636, 18.065], [-8.142, 5.059, 18.06], [0.983, 6.734, 18.06], [-2.327, 4.226, 18.046], [-1.516, 10.039, 18.008], [-4.833, 7.558, 18.074], [-1.08, 2.566, 19.449], [-0.26, 8.388, 19.411], [-3.578, 5.89, 19.444], [-2.747, 11.708, 19.41], [-6.092, 9.22, 19.457]]}}], "notes_on_the_results": {"notes": ["in 1 of its 4 cells the two crystals have mixed, so the interface isn't abrupt: the barrier there is that of the mixed layer found, and not of the contact's own crystal and face, and the interface energy includes the heat of that reaction, as far as this thin cell and short search let it go", "the search could add or remove atoms at the chemical potentials given, as if from a reservoir, and the interface energy includes what that gained; had the two crystals been their only source, with pure elements left over or the alloy's proportions shifted, the same cells would give 1.45 J/m², or less if those elements reacted in turn", "the learned potential has this contact's own cell up to 4% from r²SCAN's, so its choice of cells, and the strain energy that the interface energy rests on, are less sure", "along (001) this ordered alloy is a stack of pure planes, and the search tried only three of each face's four endings, so which parent compound's layer meets the contact, and a surplus of up to a plane, may come from that limit or from only a slight preference"]}, "run_times": ["structure search with the learned potential PET-MAD, 7 runs (119 to 159 atoms): 602 to 1,024 s each on 16 vCPUs (AMD EPYC).", "r²SCAN relaxation in our DFT code, 4 runs (124 to 159 atoms): 156 to 271 s each on 16 vCPUs (AMD EPYC, Intel Xeon).", "r²SCAN single point in our DFT code (124 atoms): 835 s on 16 vCPUs (AMD EPYC).", "r²SCAN single point in our DFT code (124 atoms): 207 s on 16 vCPUs (AMD EPYC).", "r²SCAN single point in our DFT code, 2 runs (159 atoms): 202 to 366 s each on 60 vCPUs (Intel Xeon)."]}